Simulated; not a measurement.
{"formula": "Ta3Nb4Mn", "space_group": "P4/mmm", "property": "Bader charges", "method": {"name": "r²SCAN, with Bader's analysis of the density", "program": "our DFT code", "known_error": "In our tests on over 100 crystals, our DFT code's and VASP's mean charges of an element differed by 0.01 e in the median, and by about 0.3 e at most, in perchlorates, where our DFT code's match a calculation with all the electrons."}, "notes": ["Sites are numbered by element in the order of the structure's list, and are given only where an element's atoms differ by 0.05 e or more.", "A Bader charge is not an oxidation state: in a salt it's usually smaller, and in an alloy it also counts how the atoms share the space.", "Our own script averages the atoms' charges, and gives any maximum of the density on a bond between two like atoms of a non-metal or metalloid to those atoms.", "Electrons between the atoms, as in an electride, count as an atom's unless the density has a maximum there.", "The values leave out spin–orbit coupling.", "The remaining notes are on the crystal's structure and ground state.", "r²SCAN can give a metal moments that are too large, or that the real one lacks, and can choose the wrong order."], "caution": "The crystal's structure or ground state is in some doubt; see the notes after the results.", "values": {"mean_charges_e": {"Ta": -0.1, "Nb": 0.18, "Mn": -0.42}, "charges_of_unlike_sites_e": {"Nb1": 0.1, "Nb2": 0.26}, "mean_basin_volumes_Å3": {"Ta": 18.6, "Nb": 17.1, "Mn": 15.4}}, "structure": {"cell": {"a": 3.273, "c": 13.019}, "sites": [["Ta", "1a", 0, 0, 0], ["Ta", "2g", 0, 0, 0.2559], ["Nb", "2h", 0.5, 0.5, 0.1294], ["Nb", "2h", 0.5, 0.5, 0.3832], ["Mn", "1b", 0, 0, 0.5]], "relaxed_in": "r²SCAN", "starting_structure": "a calculated one from the Alexandria database"}, "ground_state": {"method": "r²SCAN", "program": "our DFT code", "energy_above_hull_meV_per_atom": 69, "magnetic_order": "antiferromagnetic", "kind_of_order_is_decided_in_this_method": false}, "notes_on_the_results": {"notes": ["The remaining notes are on the crystal's structure and ground state.", "The magnetic order is undecided, since the lowest states are too close to rank with confidence."]}, "run_times": {"this_property": ["Our DFT code, r²SCAN single point with Bader charges (32 atoms, 225 k-points, spin-polarised): 2.5 min on 16 vCPUs (Intel Xeon)."]}}